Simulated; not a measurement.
{"formula": "FePd4Pt3", "space_group": "Pmmn", "property": "Bader charges", "method": {"name": "r²SCAN, with Bader's analysis of the density", "program": "our DFT code", "known_error": "In our tests on over 100 crystals, our DFT code's and VASP's mean charges of an element differed by 0.01 e in the median, and by about 0.3 e at most, in perchlorates, where our DFT code's match a calculation with all the electrons."}, "notes": ["Sites are numbered by element in the order of the structure's list, and are given only where an element's atoms differ by 0.05 e or more.", "A Bader charge is not an oxidation state: in a salt it's usually smaller, and in an alloy it also counts how the atoms share the space.", "Our own script averages the atoms' charges, and gives any maximum of the density on a bond between two like atoms of a non-metal or metalloid to those atoms.", "Electrons between the atoms, as in an electride, count as an atom's unless the density has a maximum there.", "The values leave out spin–orbit coupling.", "The remaining notes are on the crystal's structure and ground state.", "r²SCAN puts the magnetic metals Cr, Fe and Co too low in energy beside many of their compounds, so one that has been made can seem unstable, most of all where that element is among its competing phases.", "r²SCAN can give a metal moments that are too large, or that the real one lacks, and can choose the wrong order."], "structure": {"origin_choice": 2, "cell": {"a": 3.894, "b": 7.816, "c": 7.794}, "sites": [["Fe", "2a", 0.25, 0.25, 0.1213], ["Pd", "2a", 0.25, 0.25, 0.6261], ["Pd", "2b", 0.25, 0.75, 0.6286], ["Pd", "4e", 0.25, 0.0023, 0.37], ["Pt", "2b", 0.25, 0.75, 0.119], ["Pt", "4e", 0.25, 0.5036, 0.8781]], "relaxed_in": "r²SCAN", "starting_structure": "a calculated one from the Alexandria database"}, "values": {"mean_charges_e": {"Fe": 0.98, "Pd": -0.04, "Pt": -0.28}, "charges_of_unlike_sites_e": {"Pd1": 0.02, "Pd2": -0.08, "Pd3": -0.04, "Pt1": -0.23, "Pt2": -0.3}, "mean_basin_volumes_Å3": {"Fe": 9.9, "Pd": 14.9, "Pt": 16.4}}, "ground_state": {"method": "r²SCAN", "program": "our DFT code", "energy_above_hull_meV_per_atom": 24, "magnetic_order": "ferromagnetic"}, "run_times": {"this_property": ["Our DFT code, r²SCAN single point with Bader charges (16 atoms, 400 k-points, spin-polarised): 2.2 min on 16 vCPUs (Intel Xeon)."]}}